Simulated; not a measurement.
{"material": "amorphous Hf₄₅Mg₃₉Zr₁₆ oxynitride with 7% N", "nominal_atomic_percent": {"Hf": 17.61, "Mg": 15.26, "N": 4.26, "O": 56.61, "Zr": 6.26}, "how_its_cells_were_made": "The learned potential PET-MAD-S 1.6 cooled 6 melts of about 98 atoms (starting temperature 4100 to 4400 K) at 91 to 830 K/ps, with its pressure corrected to DFT's, to 45% of their starting temperature, and then to 300 K in a few ps. VASP, in r²SCAN+rVV10 without spin, then relaxed each glass's atoms and volume at 0 K. Springs kept the hot anions from pairing. So fast a quench leaves more disorder than a real glass has, and the composition may really crystallise or unmix.", "cell": "Number 2 of 6. One cell's values scatter about the glass's.", "atoms_in_the_cell": {"Hf": 17, "Mg": 15, "N": 4, "O": 55, "Zr": 6}, "structure": {"method": "A learned potential's quench, last relaxed in r²SCAN+rVV10 by our DFT code.", "cubic_cell_side_angstrom": 10.619, "positions_angstrom": {"Hf": [[2.23, 2.8, 5.8], [0.07, 4.41, 0.59], [3.91, 8.77, 4.87], [4.09, 5.86, 6.28], [7.99, 9.65, 8.83], [6.11, 6.3, 3.16], [1.71, 5.75, 4.13], [9.57, 8.6, 3.64], [4.56, 3.34, 8.37], [0.53, 10.27, 0.69], [9.11, 5.59, 3.51], [5.13, 6.35, 9.33], [3.14, 8.38, 1.74], [2.68, 0.32, 8.25], [10.53, 0.37, 6.22], [9.98, 2.78, 4.32], [8.17, 6.89, 0.7]], "Mg": [[6.21, 4.31, 0.9], [4.52, 3.2, 3.48], [9.54, 6.99, 8.49], [5.42, 9.02, 10.48], [7.76, 1.57, 7.3], [6.03, 9.45, 2.64], [3.47, 5.4, 1.15], [1.11, 4.92, 7.7], [8.06, 4.59, 8.99], [5.05, 9.07, 7.65], [5.32, 1.07, 0.62], [2.25, 0.7, 3.52], [2.17, 8.06, 8.88], [6.86, 3.86, 5.67], [0.91, 7.92, 6.26]], "N": [[8.86, 1.46, 5.49], [0.91, 1.54, 4.78], [7.63, 5.33, 2.14], [2.67, 7.1, 5.37]], "O": [[8.69, 2.89, 8.42], [7.87, 7.04, 4.4], [1.47, 0.9, 9.84], [0.01, 4.39, 2.82], [5.33, 7.74, 6.15], [10.6, 9.3, 5.21], [3.73, 10.07, 6.44], [9.8, 2.71, 0.43], [4.15, 7.17, 0.33], [1.03, 1.77, 7.4], [4.78, 7.86, 3.24], [5.83, 5.45, 5.05], [6.44, 10.59, 7.27], [4.94, 4.89, 2.35], [6.79, 10.54, 10.19], [8.92, 8.24, 9.91], [7.87, 9.55, 3.78], [0.77, 4.24, 5.61], [4.0, 1.78, 9.66], [0.76, 6.83, 7.94], [9.59, 7.18, 2.12], [4.16, 2.25, 1.75], [2.61, 9.4, 3.45], [2.36, 6.53, 2.4], [4.42, 4.51, 10.1], [9.52, 5.62, 10.13], [6.25, 8.09, 8.9], [6.88, 5.65, 10.17], [9.47, 0.31, 10.33], [10.6, 6.79, 4.51], [6.69, 7.93, 1.49], [1.31, 9.6, 7.6], [6.71, 0.66, 2.08], [3.55, 1.8, 4.58], [8.6, 4.22, 4.85], [8.85, 1.95, 2.8], [3.78, 9.55, 9.11], [6.13, 2.37, 4.53], [8.5, 8.39, 7.2], [6.78, 2.64, 0.15], [10.23, 9.89, 2.34], [0.78, 3.78, 9.32], [8.27, 5.75, 7.44], [5.54, 5.14, 7.71], [3.24, 4.43, 4.71], [9.28, 0.36, 7.89], [1.63, 0.99, 1.71], [4.47, 9.85, 1.31], [6.07, 2.66, 7.13], [5.45, 10.28, 4.45], [2.02, 4.11, 1.02], [3.6, 1.87, 7.18], [1.68, 8.7, 0.31], [3.65, 6.95, 8.07], [3.03, 4.31, 7.35]], "Zr": [[7.31, 7.07, 6.37], [7.52, 0.9, 3.99], [10.32, 1.99, 9.04], [8.12, 1.42, 0.87], [5.08, 1.04, 5.92], [2.66, 2.28, 0.54]]}}, "density": {"method": "The volume that VASP's r²SCAN+rVV10 gave after the learned potential's quench.", "known_error": "It was 4% from the measured density (root mean square) in 45 oxide glasses and dense films.", "g_per_cm3": 6.77}, "thermal_conductivity": {"method": "Calculated by the harmonic theory of Allen and Feldman, in r²SCAN+rVV10 without spin, by our plane-wave PAW DFT code. That relaxed the cell's atoms again at its volume, to 0.003 eV/Å, and found its force constants by perturbation theory, at 500 eV and Γ. They were interpolated to 4×4×4 wavevectors, with the long-ranged forces of the Born charges. A mode's diffusivity sums its couplings to the others by the heat flux, and we gave that sum's delta function a Gaussian's standard deviation of 1.2 meV, which is four spacings of the lower half of the modes. The modes have Bose–Einstein statistics, and the structure is frozen at every temperature. Anharmonicity, the long free paths of sound waves, any electrons' heat and a film's interfaces are left out.", "known_error": "It usually reads low, and it failed its check on films. For about 55 bulk oxide glasses at room temperature, it gave a median 0.8 of the measured value, and 0.65 to 1.1 for eight in ten. About a quarter of those were measured as diffusivities, which we multiplied by our own heat capacities. For 19 oxide and nitride films the median was 0.8 too, but that range was 0.5 to 1.6, and it predicted the changes between one laboratory's films no better than assuming none. In–Zn and In–Ga–Zn oxides read 0.45 to 0.75, and no oxide of Hf or Zr could be checked. Other temperatures are nearly unchecked, and the cold values can be much lower still, as Si₃N₄'s was at 100 K.", "at_300_k_w_per_m_k": 0.837, "along_x_y_and_z_at_300_k_w_per_m_k": [0.806, 0.857, 0.847], "by_temperature_w_per_m_k": {"100 K": 0.401, "150 K": 0.567, "200 K": 0.689, "250 K": 0.776, "300 K": 0.837, "400 K": 0.911, "500 K": 0.952, "600 K": 0.977}}, "dielectric_response": {"method": "Perturbation theory in r²SCAN+rVV10 by our DFT code, on a shifted 2×2×2 mesh, with the ions' part from the harmonic modes at Γ. One soft mode can dominate that part in a cell.", "known_error": "These weren't themselves checked against measurements. In 356 oxide cells both constants were a median 2% above those of a method in VASP, whose static constant erred by about 25% against measured oxides. That one was 1.6 to 1.8 times too high for five of nine films with much La or Zr, and only 0.4 to 0.6 of the four highest measured constants, those of Nb₂O₅, SrTa₂O₆, LaLuO₃ and a bismuth borate.", "electronic_dielectric_constant": 4.01, "static_dielectric_constant": 19.0, "mean_born_charges_e": {"Hf": 4.72, "Mg": 2.13, "N": -2.84, "O": -2.34, "Zr": 4.67}}, "notes_on_the_results": {"remarks": ["1 of the 6 melts showed Bragg peaks at first, and ended amorphous only when cooled again, faster."]}, "run_times": ["r²SCAN+rVV10 relaxation, perturbation theory with a field and Allen–Feldman sums in our DFT code (97 atoms): 588 s on 16 vCPUs (AMD EPYC)."]}